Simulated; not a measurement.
{"formula": "SrNi4In", "space_group": "F-43m", "property": "plasma frequency and Fermi velocity", "method": {"name": "r²SCAN", "program": "The DFT code and BoltzTraP2 26.3.1", "known_error": "In our tests on 28 metals, its plasma frequencies missed the measured ones by 13% in the median and were mostly too high, most of all in the magnets Fe and FeSn, at 1.7 and 2.6 times the measured."}, "notes": ["BoltzTraP2 interpolated the bands from 84 irreducible k-points. The sums over the Fermi surface are at 300 K, without spin–orbit coupling. The plasma frequency is Drude's, unscreened. All electrons are taken to have one mean free path λ, which isn't calculated. Correlations that make electrons heavier are left out.", "These are the figures of the magnetic order that is given, and can change much with that order."], "caution": "The crystal's structure or ground state is in some doubt; see the notes after the results.", "values": {"plasma_frequency_eV": 3.12, "rms_fermi_velocity_1e5_m_per_s": 3.39, "resistivity_times_mean_free_path_1e-16_ohm_m2": 17.9, "spin_polarisation_of_current_percent": -22}, "structure": {"cell": {"a": 7.127}, "sites": [["Sr", "4a", 0, 0, 0], ["Ni", "16e", 0.623, 0.623, 0.623], ["In", "4c", 0.25, 0.25, 0.25]], "relaxed_in": "r²SCAN", "starting_structure": "a calculated one from the Alexandria database"}, "ground_state": {"method": "r²SCAN", "program": "dft", "energy_above_hull_meV_per_atom": 167, "magnetic_order": "ferromagnetic"}, "notes_on_the_results": {"notes": ["The mean plasma frequency is 1.95 eV for the majority spin and 2.44 eV for the minority spin, which add in squares. In these sums the two spins have 0.13 and 0.36 states per eV and atom, with root-mean-square velocities of 4.04 and 3.11 × 10⁵ m/s. With one relaxation time, the current's spin polarisation is 22%, in favour of the minority spin.", "The remaining notes are on the crystal's structure and ground state.", "DFT often gives a metal weak moments that the real one lacks, so this one's may not be real."]}, "run_times": {"this_property": ["r²SCAN single point with band energies, 2 runs (6 atoms, 1,024 k-points, spin-polarised): 21 s (bands at 35 k-points) and 28 s (bands at 84 k-points) on 4 vCPUs (AMD EPYC).", "r²SCAN single point with band energies (6 atoms, 1,024 k-points, bands at 320 k-points, spin-polarised): 25 s on 16 vCPUs (AMD EPYC).", "BoltzTraP2, band interpolation and Boltzmann transport, 2 runs (6 atoms, 13 bands): 7 s (35 irreducible k-points) and 7 s (84 irreducible k-points) on 4 vCPUs (AMD EPYC).", "Together these used 11 vCPU-minutes."]}}